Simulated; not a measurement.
{"formula": "CaYGa3", "space_group": "Cmcm", "property": "orbital make-up of the electronic states", "method": {"name": "r²SCAN, with Löwdin's projections of the states", "program": "our DFT code", "known_error": "In our tests on 61 crystals, our DFT code and VASP agreed within 0.05 eV on a centre and 1 point on a share nine times in ten, but another choice of orbitals often changes a share by 10 to 60% of itself, and typically moves a centre by 0.1 eV, or by 0.3 for an early metal's d and 0.7 for a metal's p."}, "notes": ["Our DFT code projects the states on free atoms' orbitals, made orthogonal by Löwdin's method, and our own script averages over energy, so counts and shares are approximate.", "A shell's centre is the mean energy of the middle 80% of its filled states, over all its element's atoms, and its marks are the means around their 10% and 90% points. Its count includes its share of the bonds, so a formally empty shell has one too.", "Energies are from the Fermi level, and states are counted down to −17 eV. A shell may have gaps between its marks, so its centre is a mean and needn't be a level. Weight in a distant band can pull a mark far out, and the centre too.", "Densities of states are of both spins, and are converged to about 5%, except beside narrow peaks and in dips. Those at the Fermi level are averaged over about 0.1 eV, so beside a steep edge they take in its tail.", "The rest of the states lies in shells that aren't named, such as most elements' outer s, or in no orbital, as between the atoms. Most metals' empty p shells aren't projected on, so their neighbours' counts and shares take in part of that weight.", "The empty d shell of Ca is projected on for the shares, and not for the counts.", "The d shells of Ca and Y are wide enough to take in part of the neighbours' states, so their weight in the filled states and at the Fermi level can be too high."], "values": {"filled_shells": {"Y 4d": {"electrons_per_atom": 1.9, "centre_eV": -1.93, "lower_mark_eV": -6.9, "upper_mark_eV": -0.2}, "Ga 4s": {"electrons_per_atom": 1.1, "centre_eV": -6.64, "lower_mark_eV": -9.0, "upper_mark_eV": -2.8}, "Ga 4p": {"electrons_per_atom": 2.6, "centre_eV": -2.34, "lower_mark_eV": -6.7, "upper_mark_eV": -0.5}}, "states_at_the_fermi_level_per_eV_per_atom": 0.42, "mean_states_per_eV_per_atom_in_ranges_from_the_fermi_level": {"−1.5 to 0 eV": 0.61, "−0.3 to 0 eV": 0.47, "0 to 0.3 eV": 0.36, "0 to 1.5 eV": 0.4}, "shares_at_the_fermi_level_percent": {"Ga 4p": 42, "Y 4d": 36, "Ca 3d": 17, "Ga 4s": 2, "the rest": 3}, "states_at_the_fermi_level_per_eV_per_atom_of_its_element": {"Ca 3d": 0.35, "Y 4d": 0.75, "Ga 4s": 0.014, "Ga 4p": 0.29}}, "structure": {"cell": {"a": 4.205, "b": 25.966, "c": 4.185}, "sites": [["Ca", "4c", 0, 0.2034, 0.25], ["Y", "4c", 0, 0.9302, 0.25], ["Ga", "4c", 0, 0.3316, 0.25], ["Ga", "4c", 0, 0.5235, 0.25], ["Ga", "4c", 0, 0.6166, 0.25]], "relaxed_in": "r²SCAN", "starting_structure": "a calculated one from the Alexandria database"}, "ground_state": {"method": "r²SCAN", "program": "our DFT code", "energy_above_hull_meV_per_atom": 2, "magnetic_order": "none"}, "notes_on_the_results": {"notes": ["Within 1.5 eV of the Fermi level the density of states, per eV and atom and averaged over about 0.1 eV, is highest (0.73) at −0.95 eV. It stays above half of that from −2.68 to +0.13 eV, which reaches beyond those 1.5 eV. Within 1.5 eV of the Fermi level it is lowest (0.27) at +0.80 eV."]}, "run_times": {"this_property": ["Our DFT code, r²SCAN single point with density of states, 2 runs (10 atoms, 9×9×9 k-mesh, 16×16×16 k-mesh for the density of states): 59 to 65 s each on 16 vCPUs (AMD EPYC).", "Of these, the runs added for the analysis of the shells (methods run: r²SCAN) used 17 vCPU-minutes.", "Of these, the runs added for the analysis of the Fermi level (methods run: r²SCAN) used 16 vCPU-minutes.", "A calculation may also rest on runs that weren't added for it."]}}